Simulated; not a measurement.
{"formula": "CeNi5", "space_group": "P6/mmm", "property": "magnetic moments under pressure", "method": {"name": "r²SCAN, from cells of slightly less and more volume with the shape and atoms relaxed, at 0 K", "program": "dft", "known_error": "In our tests of r²SCAN on three strongly magnetic metals, the net moment's fall with pressure was within 12% of the measured one in two of them, but three times too small in YFe₂, and in 29 crystals whose d ln m/d ln V was 1 or more, another meta-GGA found no magnetic order in half, and typically differed by a factor of two in the rest."}, "notes": ["The remaining notes are on the crystal's structure and ground state.", "r²SCAN leaves the 4f electron of trivalent Ce at the Fermi level, which can make an insulator a metal. A partly filled 4f shell has several states in r²SCAN, and a calculation can end in one that is up to 0.1 eV per atom above the lowest."], "caution": "The crystal's structure or ground state is in some doubt; see the notes after the results.", "values": {"log_moment_slope_with_log_volume": 3.1, "hydrostatic_bulk_modulus_GPa": 161}, "structure": {"cell": {"a": 4.846, "c": 3.949}, "sites": [["Ce", "1a", 0, 0, 0], ["Ni", "2c", "1/3", "2/3", 0], ["Ni", "3g", 0.5, 0, 0.5]], "relaxed_in": "r²SCAN", "starting_structure": "a measured one from the Crystallography Open Database"}, "ground_state": {"method": "r²SCAN", "program": "dft", "energy_above_hull_meV_per_atom": 0, "magnetic_order": "ferrimagnetic"}, "notes_on_the_results": {"notes": ["With 2% less and more volume (steps of 0.02 in ln V), and the shape and atoms relaxed, in the same magnetic order, the pressure changes by +3.38 and −3.06 GPa, which is a bulk modulus of 161 GPa. Each 1% of volume changes a by 0.36% and c by 0.27%.", "The integral of the spin density's size, which is 0.49 μB per atom, changes by −6.08% when squeezed and by +6.33% when stretched, so d ln m/d ln V is 3.10. The net moment changes by −0.027 and +0.027 μB per formula unit.", "The remaining notes are on the crystal's structure and ground state.", "DFT often gives a metal weak moments that the real one lacks, so this one's may not be real."]}, "run_times": {"this_property": ["r²SCAN relaxation in a fixed cell, 5 runs (6 atoms, 1,300 k-points, spin-polarised, 1 step): 20 to 30 s each on 16 vCPUs (AMD EPYC), summing to 2.2 min."]}}